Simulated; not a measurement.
{"formula": "C8H6O6Pb", "space_group": "P-1", "property": "spin–orbit splittings at the band edges", "method": {"name": "r²SCAN with spin–orbit coupling", "program": "dft", "known_error": "In our tests on 11 semiconductors with no atom heavier than tellurium, r²SCAN's split-off energies were typically 5% under the measured ones (in Carrier and Wei, arXiv:cond-mat/0403409), while its gaps are usually too narrow, and its spin splittings have had only one test against measurement (Sakano et al., arXiv:1205.3005)."}, "notes": ["The bands, and so the gap, were made self-consistent with spin–orbit coupling, with no atom moved.", "The crystal has an inversion, which with time reversal keeps every level twofold, so no band's spins are split.", "Coordinates of k are in the reciprocal axes of the conventional cell.", "The remaining notes are on the crystal's structure and ground state.", "The gap in r²SCAN+rVV10 is typically 20 to 30% too narrow, by our tests."], "values": {"r²SCAN_gap_without_the_coupling_eV": 2.98, "r²SCAN_gap_with_the_coupling_eV": 2.95, "valence_top_at": "near k = (0.17, 0.35, 0.52)", "conduction_bottom_at": "near k = (0.5, 0.17, 0.33)", "valence_spin_splitting_meV": 0, "valence_spin_splitting_coefficient_α_eV_Å": 0, "conduction_spin_splitting_meV": 0, "conduction_spin_splitting_coefficient_α_eV_Å": 0}, "structure": {"cell": {"a": 6.567, "b": 7.854, "c": 8.141, "alpha": 79.14, "beta": 82.37, "gamma": 85.77}, "sites": [["Pb", "2i", 0.0583, 0.0881, 0.2128], ["H", "2i", 0.1621, 0.5801, 0.6995], ["H", "2i", 0.2514, 0.5712, 0.9398], ["H", "2i", 0.2617, 0.7234, 0.0425], ["H", "2i", 0.3545, 0.0674, 0.608], ["H", "2i", 0.3665, 0.4967, 0.1978], ["H", "2i", 0.4684, 0.7807, 0.8095], ["C", "2i", 0.2161, 0.7471, 0.3795], ["C", "2i", 0.2133, 0.2486, 0.8586], ["C", "2i", 0.219, 0.493, 0.6139], ["C", "2i", 0.2505, 0.3164, 0.6742], ["C", "2i", 0.2575, 0.5585, 0.4426], ["C", "2i", 0.3212, 0.2041, 0.563], ["C", "2i", 0.331, 0.4472, 0.3312], ["C", "2i", 0.3637, 0.2707, 0.3918], ["O", "2i", 0.1579, 0.8471, 0.4814], ["O", "2i", 0.1779, 0.0874, 0.9077], ["O", "2i", 0.2162, 0.348, 0.9622], ["O", "2i", 0.2365, 0.802, 0.2202], ["O", "2i", 0.2701, 0.6963, 0.928], ["O", "2i", 0.4337, 0.1587, 0.2851]], "relaxed_in": "r²SCAN+rVV10", "starting_structure": "a measured one from the Crystallography Open Database"}, "ground_state": {"method": "r²SCAN+rVV10", "program": "dft", "energy_above_hull_meV_per_atom": 140, "magnetic_order": "none"}, "notes_on_the_results": {"notes": ["Without the coupling, neither edge is a threefold level that lies clear of the other bands, so no split-off energy is given.", "The remaining notes are on the crystal's structure and ground state.", "Its volume ends 6% smaller than in the measured structure from which it began. The calculation leaves out thermal and zero-point expansion."]}, "run_times": {"this_property": ["r²SCAN single point, 2 runs (42 atoms): 12 s (30 k-points) and 18 s (112 k-points) on 16 vCPUs (AMD EPYC).", "r²SCAN single point with band energies, 3 runs (42 atoms, 30 k-points): from 10 s (bands at 15 k-points) to 28 s (bands at 125 k-points) on 16 vCPUs (AMD EPYC), summing to 57 s.", "r²SCAN+SOC single point with band energies (42 atoms, 30 k-points, with a search for the band edges over many further k-points): 62 s on 16 vCPUs (Intel Xeon).", "Together these used 40 vCPU-minutes."]}}